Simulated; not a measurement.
{"material": "amorphous SiO₂/largely crystalline HfO₂ with an oxide layer of 50% Ra and 50% Zr", "family": "dipole layers between amorphous silica and largely crystalline hafnia", "design": {"dopant": "Zr", "codopant": "Ra", "share": 50}, "added_cations_1e14_per_cm2": {"Ra": 3.63, "Zr": 3.63}, "method": "Learned potentials made this structure. NEP89 quenched the two films, and PET-MAD relaxed them, and then, with every mass set to 25 u, melted the middle of the stack at 5000 K, held it at 3200 K for 4.5 ps, cooled it to 1400 K in 9 ps and then to 100 K, and relaxed it. r²SCAN at 500 eV (PAW, Γ point, dipole correction) then relaxed it for up to 12 steps, towards 0.12 eV/Å. Atoms tagged 0 stayed where the potentials put them, and those tagged 2 moved as one body. The undoped stacks' and crystalline oxides' values were calculated beforehand in the DFT code, with the same PAW files. A threshold shift is the vacuum step of a blank, which is the same stack with a layer of HfO₂, less this stack's.", "check_against_measurements": "This method missed its check: for six elements, differences between mean shifts were 0.32 V off, where 0.25 was allowed and predicting no change gives 0.44. That supports a large change's direction, and not its size. The other quantities are unchecked. No measured shift was compared for Ra. No measured shift was compared for Zr.", "limits": "There is no silicon channel, gate metal or fixed charge, and the layer was put at the interface by hand. The potentials have no explicit long-range electrostatics. PET-MAD's energies favour large dipoles more than r²SCAN's do, so it probably exaggerates differences between layers. The slab's free faces can set its gap. The melt's height is fixed by an assumed volume for each oxide, which the added thickness mostly repeats.", "note": "This is one small glass. Its step scatters from glass to glass by 0.6 to 1.2 V, depending on the layer, so only the mean of many is a prediction. A state's shares are as the DFT code divides it among the atoms, and another division would give other shares.", "zero_of_the_shifts": "The blank only adds HfO₂ to HfO₂, which should shift nothing, yet its vacuum step lies 0.26 ± 0.05 V from that of the stack with no layer, for an unknown cause. So the zero of these shifts is unsure by about that much, and those from the blank were mostly more negative than the measured ones.", "threshold_shift_of_all_cells_V": {"mean": -0.737, "standard_error": 0.071, "cells": 128, "mean_from_the_stack_with_no_layer": -0.472}, "r2SCAN": {"vacuum_step_hafnia_less_silica_eV": -1.809, "slab_gap_eV": 3.515, "highest_filled_state_shares": {"O": 0.93, "Si": 0.03, "Hf": 0.01, "Ra": 0.04, "Zr": 0.0}, "lowest_empty_state_shares": {"O": 0.47, "Si": 0.0, "Hf": 0.52, "Ra": 0.01, "Zr": 0.0}, "threshold_shift_V": 0.217, "largest_force_left_eV_per_angstrom": 0.108, "dopants": {"Ra": {"effective_coordination_number": 6.61, "oxygen_bond_angstrom": 2.827, "share_of_its_oxygens_on_Si": 0.17, "share_of_its_oxygens_on_Hf": 0.87}, "Zr": {"effective_coordination_number": 4.34, "oxygen_bond_angstrom": 2.014, "share_of_its_oxygens_on_Si": 0.44, "share_of_its_oxygens_on_Hf": 0.61}}, "Si_O_Si_bridges": 43, "oxygens_on_one_Si": 10, "O_O_bonds": 0}, "structure_from_the_learned_potentials": {"cell_angstrom": [10.5, 10.5, 30.0], "elements": "O O O Si O Si O Si O O O Si Si O Si O Si O O Si O O O Si Si O O O Si Si O Si O Si O Si O Si O Si O O Si O Si O O O O Si O O O O O O O O O O Si O Si O Si O O O O O Si O O O O O Hf O Hf Hf Hf Hf O O O O Hf O O Hf O O Hf O O Hf O O Hf O O O Hf O O O O Hf O Hf Hf O O O Hf O Hf O Hf O Hf O O Hf O O O O O O O O O O Hf Hf O Hf O Hf O O Hf O O O Ra O O O O O Zr O Zr Ra O Zr O Ra O O Zr Ra", "tags": "00010110010111000001011011011100011010101001101101001010110000110101000111112111221121212222221222112111212122122211121211122221211211212212211211111111111111111111", "positions_angstrom": [[5.747, 2.725, 7.807], [1.735, 3.892, 5.839], [0.318, 4.396, 7.985], [6.295, 3.032, 9.284], [6.294, 5.914, 7.667], [4.637, 3.381, 11.776], [1.407, 3.818, 10.282], [0.259, 4.372, 6.358], [9.318, 0.576, 5.577], [8.264, 8.877, 10.722], [5.131, 6.697, 5.572], [9.819, 1.136, 11.744], [0.609, 4.973, 9.463], [9.594, 5.149, 14.418], [8.843, 1.992, 6.237], [10.344, 5.91, 5.955], [7.461, 5.685, 8.769], [9.013, 8.357, 6.217], [1.593, 8.544, 7.941], [6.846, 1.383, 11.656], [6.5, 4.325, 5.616], [5.698, 2.272, 12.384], [9.998, 10.129, 12.352], [5.953, 2.95, 6.218], [1.577, 7.952, 9.449], [6.516, 10.313, 12.0], [3.918, 0.04, 8.804], [9.798, 5.294, 10.362], [9.732, 8.78, 11.47], [4.238, 8.943, 9.171], [9.634, 3.344, 5.747], [9.035, 6.769, 6.419], [1.346, 0.962, 8.609], [1.571, 3.295, 11.804], [8.349, 1.636, 12.267], [6.416, 5.857, 6.038], [0.376, 8.557, 10.354], [2.049, 9.017, 6.458], [6.837, 1.706, 10.067], [10.226, 0.905, 8.64], [7.183, 6.393, 10.174], [4.352, 7.884, 7.91], [3.193, 3.701, 6.567], [1.476, 6.342, 9.375], [6.702, 8.858, 11.222], [0.735, 9.336, 5.601], [3.003, 8.406, 10.089], [6.586, 7.691, 12.389], [9.304, 1.963, 7.806], [8.083, 4.518, 14.241], [8.743, 6.346, 7.992], [9.842, 10.011, 7.913], [3.12, 2.812, 11.939], [4.4, 3.028, 5.654], [5.614, 8.858, 10.031], [3.531, 5.275, 7.048], [5.084, 3.601, 10.22], [4.722, 4.782, 12.563], [7.236, 1.981, 5.902], [2.794, 10.474, 6.566], [9.833, 9.723, 6.313], [7.792, 6.409, 5.464], [0.762, 4.811, 14.373], [7.864, 4.495, 12.632], [3.943, 6.858, 6.674], [9.735, 0.996, 10.154], [7.516, 4.09, 9.086], [9.583, 7.524, 12.471], [2.828, 7.73, 5.861], [3.059, 2.506, 7.689], [2.815, 0.906, 7.919], [7.824, 3.161, 15.092], [2.169, 0.686, 20.527], [6.931, 5.594, 14.7], [3.789, 7.7, 13.423], [9.852, 5.984, 19.956], [0.528, 5.619, 24.106], [2.118, 8.264, 20.57], [6.303, 6.26, 16.634], [0.616, 2.079, 20.22], [2.279, 8.284, 23.001], [7.526, 5.62, 24.106], [2.081, 3.417, 20.932], [0.587, 1.107, 18.387], [7.528, 6.872, 22.522], [5.553, 2.665, 20.948], [9.277, 8.283, 23.004], [1.307, 8.969, 15.407], [7.525, 4.148, 22.718], [5.774, 3.032, 23.008], [0.526, 9.398, 22.718], [9.275, 4.472, 24.533], [7.528, 0.367, 24.112], [7.525, 1.621, 22.53], [9.326, 3.008, 20.87], [0.527, 0.366, 24.112], [5.781, 9.72, 24.534], [2.277, 4.47, 24.536], [1.103, 5.292, 20.608], [5.566, 4.311, 17.168], [7.53, 9.401, 22.715], [4.118, 9.156, 16.221], [6.127, 8.982, 19.301], [2.617, 5.945, 19.58], [5.772, 1.664, 24.485], [7.525, 7.696, 16.256], [2.275, 6.912, 24.474], [8.983, 4.454, 19.085], [5.777, 6.915, 24.476], [4.026, 5.62, 24.104], [2.913, 7.713, 15.236], [4.023, 4.146, 22.716], [9.275, 9.718, 24.536], [9.278, 1.662, 24.485], [0.941, 9.673, 19.834], [5.237, 7.258, 18.32], [4.252, 0.404, 17.151], [2.274, 1.66, 24.487], [9.058, 0.174, 18.247], [5.774, 4.474, 24.53], [4.256, 1.05, 20.416], [8.124, 5.006, 17.378], [6.264, 0.357, 20.243], [2.275, 3.029, 23.011], [0.526, 6.871, 22.521], [4.027, 6.872, 22.521], [2.279, 9.718, 24.531], [5.889, 8.02, 20.933], [9.279, 6.913, 24.478], [2.023, 9.462, 18.099], [1.152, 4.473, 12.821], [0.526, 1.62, 22.529], [10.011, 8.926, 18.633], [4.078, 1.869, 18.683], [9.275, 3.032, 23.01], [3.177, 7.808, 18.679], [4.024, 1.621, 22.529], [5.78, 8.284, 23.002], [7.244, 4.02, 19.826], [4.029, 0.367, 24.112], [4.031, 9.4, 22.718], [9.667, 0.435, 20.31], [7.43, 2.065, 20.445], [0.527, 4.146, 22.719], [4.678, 6.452, 15.455], [7.343, 9.775, 17.957], [2.751, 3.939, 17.203], [9.604, 0.206, 16.308], [2.468, 6.924, 17.135], [2.719, 1.224, 16.236], [0.563, 2.057, 12.151], [1.031, 3.669, 15.429], [6.933, 2.98, 16.87], [4.314, 9.742, 19.041], [5.251, 6.446, 13.444], [5.158, 5.395, 20.411], [0.488, 3.866, 19.068], [8.52, 6.047, 11.603], [5.867, 1.318, 16.416], [7.376, 9.882, 14.919], [1.511, 6.205, 14.765], [8.126, 2.098, 18.411], [1.138, 0.061, 16.527], [10.075, 7.049, 16.643]]}, "structure_after_r2SCAN": {"cell_angstrom": [10.5, 10.5, 30.0], "elements": "O O O Si O Si O Si O O O Si Si O Si O Si O O Si O O O Si Si O O O Si Si O Si O Si O Si O Si O Si O O Si O Si O O O O Si O O O O O O O O O O Si O Si O Si O O O O O Si O O O O O Hf O Hf Hf Hf Hf O O O O Hf O O Hf O O Hf O O Hf O O Hf O O O Hf O O O O Hf O Hf Hf O O O Hf O Hf O Hf O Hf O O Hf O O O O O O O O O O Hf Hf O Hf O Hf O O Hf O O O Ra O O O O O Zr O Zr Ra O Zr O Ra O O Zr Ra", "tags": "00010110010111000001011011011100011010101001101101001010110000110101000111112111221121212222221222112111212122122211121211122221211211212212211211111111111111111111", "positions_angstrom": [[5.747, 2.725, 7.807], [1.735, 3.892, 5.839], [0.318, 4.396, 7.985], [6.28, 3.054, 9.286], [6.294, 5.914, 7.667], [4.66, 3.472, 11.794], [1.422, 3.865, 10.28], [0.259, 4.372, 6.358], [9.318, 0.576, 5.577], [8.286, 8.991, 10.688], [5.131, 6.697, 5.572], [9.833, 1.235, 11.742], [0.591, 4.994, 9.463], [9.677, 5.435, 14.385], [8.843, 1.992, 6.237], [10.344, 5.91, 5.955], [7.461, 5.685, 8.769], [9.013, 8.357, 6.217], [1.593, 8.544, 7.941], [6.851, 1.446, 11.653], [6.5, 4.325, 5.616], [5.717, 2.347, 12.385], [10.02, 10.222, 12.33], [5.953, 2.95, 6.218], [1.586, 7.984, 9.455], [6.523, 10.379, 12.009], [3.918, 0.04, 8.804], [9.762, 5.283, 10.334], [9.767, 8.888, 11.421], [4.254, 8.948, 9.173], [9.634, 3.344, 5.747], [9.035, 6.769, 6.419], [1.346, 0.962, 8.609], [1.585, 3.412, 11.824], [8.352, 1.718, 12.255], [6.416, 5.857, 6.038], [0.404, 8.703, 10.294], [2.049, 9.017, 6.458], [6.817, 1.725, 10.06], [10.226, 0.905, 8.64], [7.194, 6.418, 10.16], [4.352, 7.884, 7.91], [3.193, 3.701, 6.567], [1.431, 6.382, 9.395], [6.735, 8.94, 11.214], [0.735, 9.336, 5.601], [3.024, 8.4, 10.088], [6.691, 7.757, 12.36], [9.304, 1.963, 7.806], [8.201, 4.722, 14.268], [8.743, 6.346, 7.992], [9.842, 10.011, 7.913], [3.135, 2.931, 11.98], [4.4, 3.028, 5.654], [5.635, 8.899, 10.03], [3.531, 5.275, 7.048], [5.083, 3.652, 10.219], [4.799, 4.869, 12.577], [7.236, 1.981, 5.902], [2.794, 10.474, 6.566], [9.833, 9.723, 6.313], [7.792, 6.409, 5.464], [0.835, 5.058, 14.339], [7.939, 4.598, 12.668], [3.943, 6.858, 6.674], [9.758, 1.071, 10.152], [7.516, 4.09, 9.086], [9.679, 7.595, 12.367], [2.828, 7.73, 5.861], [3.059, 2.506, 7.689], [2.815, 0.906, 7.919], [8.02, 3.377, 15.148], [2.268, 0.907, 20.474], [7.009, 5.756, 14.712], [3.909, 7.851, 13.362], [10.029, 6.21, 19.868], [0.648, 5.862, 24.083], [2.225, 8.508, 20.564], [6.403, 6.525, 16.644], [0.722, 2.284, 20.173], [2.398, 8.527, 22.979], [7.646, 5.863, 24.083], [2.201, 3.623, 20.92], [0.658, 1.273, 18.352], [7.648, 7.115, 22.5], [5.679, 2.935, 20.929], [9.397, 8.526, 22.982], [1.498, 9.264, 15.318], [7.645, 4.391, 22.696], [5.894, 3.275, 22.985], [0.646, 9.642, 22.696], [9.395, 4.715, 24.511], [7.648, 0.611, 24.089], [7.645, 1.864, 22.508], [9.464, 3.28, 20.851], [0.647, 0.61, 24.09], [5.901, 9.964, 24.511], [2.397, 4.713, 24.513], [1.257, 5.467, 20.523], [5.682, 4.584, 17.203], [7.649, 9.644, 22.692], [4.244, 9.446, 16.173], [6.205, 9.27, 19.257], [2.766, 6.175, 19.546], [5.892, 1.907, 24.462], [7.577, 7.956, 16.186], [2.395, 7.155, 24.451], [9.139, 4.688, 19.015], [5.896, 7.158, 24.453], [4.145, 5.863, 24.081], [3.036, 7.953, 15.18], [4.143, 4.39, 22.693], [9.395, 9.962, 24.514], [9.398, 1.905, 24.462], [1.0, 9.868, 19.824], [5.352, 7.539, 18.294], [4.404, 0.696, 17.109], [2.394, 1.903, 24.464], [9.131, 0.37, 18.224], [5.894, 4.717, 24.507], [4.354, 1.328, 20.368], [8.245, 5.317, 17.353], [6.36, 0.635, 20.2], [2.394, 3.272, 22.988], [0.646, 7.114, 22.498], [4.147, 7.115, 22.498], [2.399, 9.961, 24.509], [6.021, 8.325, 20.908], [9.399, 7.156, 24.455], [2.004, 9.597, 18.069], [1.187, 4.638, 12.789], [0.646, 1.863, 22.506], [9.945, 9.117, 18.785], [4.21, 2.145, 18.644], [9.395, 3.275, 22.987], [3.271, 8.035, 18.642], [4.144, 1.864, 22.506], [5.899, 8.527, 22.979], [7.406, 4.276, 19.773], [4.149, 0.61, 24.089], [4.151, 9.643, 22.695], [9.753, 0.729, 20.298], [7.552, 2.335, 20.419], [0.647, 4.39, 22.696], [4.781, 6.675, 15.439], [7.342, 10.12, 17.868], [2.902, 4.256, 17.104], [9.717, 0.27, 16.315], [2.599, 7.168, 17.079], [2.843, 1.495, 16.259], [0.554, 2.182, 12.175], [1.075, 3.912, 15.395], [7.042, 3.258, 16.885], [4.38, 10.013, 18.999], [5.333, 6.563, 13.442], [5.373, 5.692, 20.424], [0.645, 4.06, 19.02], [8.549, 6.133, 11.594], [5.967, 1.647, 16.34], [7.36, 10.2, 14.927], [1.625, 6.439, 14.69], [8.256, 2.343, 18.383], [1.265, 0.312, 16.485], [10.152, 7.431, 16.542]]}, "run_times": ["melt and quench of 2 cells with the learned potential PET-MAD, 64 runs (164 atoms): 1,951 to 5,797 s each on 4 vCPUs (AMD EPYC, Intel Xeon).", "r²SCAN relaxation, 128 runs (164 atoms): 260 to 1,866 s each on 16 vCPUs (AMD EPYC, Intel Xeon).", "HSE06 single point, 4 runs (164 atoms): 632 to 1,075 s each on 16 vCPUs (AMD EPYC, Intel Xeon)."]}